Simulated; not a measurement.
{"property": "formation energy and charge levels of a defect in a 2D semiconductor or insulator", "host": "monolayer WSe₂ (2H)", "formula": "WSe2", "defect": "an adatom of Ca", "symbol": "Ca_ad", "series": ["Adatoms on monolayer WSe₂, with what is put in changing", "Monolayers with Ca as an adatom, with the host changing"], "method": "Plane-wave PAW DFT in our DFT code, on a free-standing monolayer that repeats only in its plane, with no symmetry and no vibrations. r²SCAN+rVV10 made 89 rough relaxations in a cell of 48 sites at one k-point, from different sites, remade bonds, random moves and net spins, and from the lowest neutral shapes among 120 relaxations in the learned potential PET-MAD and in another. r²SCAN+rVV10 relaxed the lowest few at each charge in the main cell of 108 sites at Γ, and HSE06, which has no dispersion here, relaxed the lowest few of those, and each charge's shape at the next. r²SCAN+rVV10 also tried HSE06's lowest. rev-vdW-DF2 relaxed only r²SCAN+rVV10's lowest, or failing that HSE06's. Each of these three functionals has its own lattice, which is held. Forces were brought under 0.025 eV/Å. The charges from −2 to +2 were tried. The screened hybrid is a single point on HSE06's structure. It is r²SCAN with a share of exact exchange that follows the sheet's calculated screening, from 6% at short range to 100% at long range. Spin–orbit coupling is only in the values that name it, which are single points with any moment along the normal. Each listed charge's lowest state in the main cell was tested by our DFT code's search for lower electronic states. A charged cell is corrected to a lone defect by our own form of the dielectric-slab correction (after Komsa and others, Phys. Rev. X 4, 031044), with r²SCAN+rVV10's static polarisabilities and the far atoms' potentials.", "lab_check_and_known_error": "This kind missed its lab check for levels, sites and ionisation energies, and passed it for the type of doping. The levels were measured by tunnelling in Mo and W dichalcogenides on substrates, while these sheets are free, and are themselves uncertain by 0.1 to 0.35 eV. With spin–orbit shifts added, HSE06's one-electron levels missed 21 measured depths by 0.30 eV on average (14% of the gap, against a mark of 10%), mostly by being shallower, and ordered 87% of clearly different pairs rightly. Its charge transition levels missed 12 by 0.29 eV (15%), the screened hybrid's by 0.27 (14%), and both ordered only 55% rightly. HSE06 had the measured type of doping in 24 of 26 cases, and the site, shape or spin in 10 of 14, some of them measured on thicker crystals, and two hosts' ionisation energies missed by 3% on average. Before doubtful measurements were set aside those were 25 of 29, 10 of 15 and, for three hosts, 6%. No formation energy was checked against a measurement. In r²SCAN+rVV10, and mostly in Mo and W dichalcogenides, a cell about twice as large moved formation energies and levels by 0.02 eV on average (under 1% of the mean energy or gap), though a shallow carrier's can move by 0.2. In that functional VASP repeated 49 formation energies to 0.02 eV on average (0.7% of their mean size), and 99 levels to under 0.01 eV (0.3% of the gap). In 59 cases from across this kind, a search with three times the starts found an HSE06 state that was over 0.1 eV lower (4% of a typical gap) at 10 of 195 charges, by up to 0.85 eV, though at none in a Mo or W dichalcogenide.", "definitions": "A defect counts as named while its guests stay near their sites and no other atom leaves its own by most of a bond. Other defects of the same atoms, such as swaps, weren't searched in full. Charge transition levels are thermodynamic, between the lowest shapes and spins found at each charge, and include the weakly screened energy of charging a sheet in vacuum. Of the band gaps, only the screened hybrid's and G₀W₀'s have that energy too, so a level just beyond another method's edge (a negative depth) can be inside a free sheet's gap. The screened hybrid's depths can be a few tenths of an eV too large, as its gap is mostly wider than G₀W₀'s and lacks spin–orbit coupling. A substrate or a dielectric would narrow the gap, and make donors and acceptors shallower. A carrier spreads over the cell if its mean weight on the outer half of the atoms is over 60% of that on all. A charge that is only such a carrier isn't counted, and a method that doesn't hold a charge has no value for its levels. A defect that is positive at mid-gap acts as a donor, and one that is negative as an acceptor, while a neutral one may still be a deep trap. There two charges are given where a level lies within 0.1 eV, and a neutral defect's spread carrier counts as given up. The screening length is 2π times the in-plane polarisability. One-electron levels are Kohn–Sham eigenvalues above that method's valence band, aligned by the far atoms with no charge correction. They're among the ten bands on either side of the last filled one, less those that spread over the cell. Without spin or spin–orbit coupling each holds two electrons. HSE06's solid reservoirs have r²SCAN+rVV10's cells, which are scaled to its own minimum unless they hold layers, chains or molecules. In a limit that is rich in one of the host's elements, the monolayer sets the other's, and no further compound is considered. A method in which the monolayer is unstable against its elements has no such limits. Heights count from the bent sheet, and nearest atoms are in Å from the defect's middle, with z along the normal. Moments are Hirshfeld's. A small v is a vacancy.", "notes": ["Ca_ad(0) has its shortest bond at 2.90 Å in r²SCAN+rVV10, which has dispersion, against HSE06's 3.05.", "Ca_ad(-1) ended with other moments in r²SCAN+rVV10 with spin–orbit coupling than it started with.", "In HSE06 the level to the charge -2 lies well inside the conduction band, and isn't listed."], "host_values": {"lattice_constants_Å": {"HSE06": [3.287], "r²SCAN+rVV10": [3.299], "rev-vdW-DF2": [3.304]}, "bonds_in_HSE06_Å": {"W–Se": [2.52]}, "band_gap_eV": {"HSE06": 2.08, "screened hybrid": 2.58, "r²SCAN+rVV10": 1.7, "rev-vdW-DF2": 1.6, "r²SCAN+rVV10 with spin–orbit coupling": 1.41, "G₀W₀ from r²SCAN, on HSE06's structure": 2.35}, "valence_band_from_the_vacuum_eV": {"HSE06": -5.47, "screened hybrid": -5.77, "r²SCAN+rVV10": -5.34, "rev-vdW-DF2": -5.31, "r²SCAN+rVV10 with spin–orbit coupling": -5.09}, "static_screening_length_in_r²SCAN+rVV10_Å": 44.1, "formation_energy_eV_per_formula_unit": {"HSE06": -1.94, "r²SCAN+rVV10": -1.62, "rev-vdW-DF2": -1.48}}, "formation_energy_when_neutral_eV": {"from fcc Ca": {"HSE06": 1.39, "r²SCAN+rVV10": 1.16, "rev-vdW-DF2": 0.97}}, "energy_released_as_the_free_neutral_atom_joins_the_sheet_eV": {"HSE06": 0.41, "r²SCAN+rVV10": 1.05, "rev-vdW-DF2": 0.89}, "charge_with_the_Fermi_level_at_mid_gap": {"HSE06": "+1", "screened hybrid": "+1", "r²SCAN+rVV10": "+1", "rev-vdW-DF2": "+1"}, "charges_stable_within_the_gap": {"HSE06": [2, 1, 0], "screened hybrid": [2, 1, 0, -1]}, "charge_transition_levels": [{"transition": "(+2/+1)", "from_the_vacuum_eV": {"HSE06": -5.24, "screened hybrid": -5.21, "r²SCAN+rVV10": -5.23, "rev-vdW-DF2": -5.43, "r²SCAN+rVV10 with spin–orbit coupling": -5.22}, "above_the_valence_band_eV": {"HSE06": 0.24, "screened hybrid": 0.56, "r²SCAN+rVV10": 0.12, "rev-vdW-DF2": -0.12, "r²SCAN+rVV10 with spin–orbit coupling": -0.13}, "below_the_conduction_band_eV": {"HSE06": 1.84, "screened hybrid": 2.02, "r²SCAN+rVV10": 1.58, "rev-vdW-DF2": 1.72, "r²SCAN+rVV10 with spin–orbit coupling": 1.54}}, {"transition": "(+1/0)", "from_the_vacuum_eV": {"HSE06": -3.99, "screened hybrid": -3.94, "r²SCAN+rVV10": -4.1, "rev-vdW-DF2": -4.33, "r²SCAN+rVV10 with spin–orbit coupling": -4.13}, "above_the_valence_band_eV": {"HSE06": 1.48, "screened hybrid": 1.83, "r²SCAN+rVV10": 1.25, "rev-vdW-DF2": 0.98, "r²SCAN+rVV10 with spin–orbit coupling": 0.96}, "below_the_conduction_band_eV": {"HSE06": 0.59, "screened hybrid": 0.75, "r²SCAN+rVV10": 0.46, "rev-vdW-DF2": 0.62, "r²SCAN+rVV10 with spin–orbit coupling": 0.45}}, {"transition": "(0/-1)", "caution": "Some of these results are doubtful; see the notes after them.", "from_the_vacuum_eV": {"HSE06": -3.15, "screened hybrid": -3.35, "r²SCAN+rVV10": -3.33, "r²SCAN+rVV10 with spin–orbit coupling": -3.35}, "above_the_valence_band_eV": {"HSE06": 2.32, "screened hybrid": 2.42, "r²SCAN+rVV10": 2.01, "r²SCAN+rVV10 with spin–orbit coupling": 1.74}, "below_the_conduction_band_eV": {"HSE06": -0.25, "screened hybrid": 0.16, "r²SCAN+rVV10": -0.31, "r²SCAN+rVV10 with spin–orbit coupling": -0.33}, "notes_on_the_results": {"caution": ["The defect overlaps its images, so this value depends on the cell's size. In r²SCAN+rVV10 it moves by +0.15 eV from Γ to the zone's boundary."]}}], "agreement_of_the_methods": "HSE06, r²SCAN+rVV10 and rev-vdW-DF2 agree on the sign of the formation energy from the elements, and span 0.42 eV, or 30% of the largest. HSE06, screened hybrid, r²SCAN+rVV10 and rev-vdW-DF2 agree on its charge at mid-gap. From the vacuum, the 4 functionals' (+2/+1) levels span 0.22 eV, or 11% of HSE06's gap. From the vacuum, the 4 functionals' (+1/0) levels span 0.39 eV, or 19% of HSE06's gap. From the vacuum, the 3 functionals' (0/-1) levels span 0.20 eV, or 10% of HSE06's gap.", "states": [{"charge": 2, "method": "HSE06", "net_spin_μB": 0, "structure": "One Ca lies 1.97 Å beyond the sheet's outer plane of atoms, in line with a site of W along the normal, with 3 Se at 2.78 Å and 1 W at 3.60 Å.", "Bader_charges_e": ["Ca +1.57"], "one_electron_levels_in_the_gap_eV": {"HSE06": ["1.66: empty, 37% on Ca, 32% on W, 31% on Se", "1.90 (×2): empty, 41% on W, 38% on Se, 21% on Ca", "2.05 (×2): empty, 48% on W, 43% on Se, 9% on Ca"], "r²SCAN+rVV10 with spin–orbit coupling": ["1.17 (×4): empty", "1.23 (×2): empty", "1.37 (×2): empty"]}, "charge_correction_eV": 3.71, "nearest_atoms": ["Ca 0.00 0.00 3.68", "Se -1.70 -0.98 1.70", "Se 0.00 1.96 1.70", "Se 1.70 -0.98 1.70", "W 0.00 0.00 0.08"], "next_states_found": [{"higher_by_eV": {"HSE06": 0.16}, "net_spin_μB": 0, "structure": "One Ca lies 1.96 Å beyond the sheet's outer plane of atoms, in a hollow, with 3 Se at 2.77 Å."}]}, {"charge": 1, "method": "HSE06", "net_spin_μB": 1, "structure": "One Ca lies 2.23 Å beyond the sheet's outer plane of atoms, in line with a site of W along the normal, with 3 Se at 2.95 Å and 1 W at 3.85 Å.", "largest_moments_μB": ["Ca 0.62"], "Bader_charges_e": ["Ca +1.11"], "one_electron_levels_in_the_gap_eV": {"HSE06": ["1.32: up, filled, 60% on Ca, 22% on Se, 18% on W", "1.96: down, empty, 47% on W, 35% on Se, 18% on Ca"], "r²SCAN+rVV10 with spin–orbit coupling": ["0.98: filled", "1.35: empty", "1.40: empty"]}, "charge_correction_eV": 0.93, "nearest_atoms": ["Ca 0.00 0.00 3.92", "Se -1.68 -0.97 1.70", "Se 0.00 1.95 1.70", "Se 1.69 -0.97 1.70", "W 0.00 0.00 0.07"], "next_states_found": [{"higher_by_eV": {"HSE06": 0.12}, "net_spin_μB": 1, "structure": "One Ca lies 2.30 Å beyond the sheet's outer plane of atoms, in a hollow, with 3 Se at 3.00 Å."}]}, {"charge": 0, "method": "HSE06", "net_spin_μB": 0, "structure": "One Ca lies 2.40 Å beyond the sheet's outer plane of atoms, in line with a site of W along the normal, with 3 Se at 3.06 Å and 1 W at 4.02 Å.", "Bader_charges_e": ["Ca +0.83"], "one_electron_levels_in_the_gap_eV": {"HSE06": ["1.67: filled, 47% on Ca, 28% on Se, 25% on W"], "r²SCAN+rVV10 with spin–orbit coupling": ["0.96: filled", "1.28: filled"]}, "nearest_atoms": ["Ca 0.00 0.00 4.09", "Se -1.67 -0.96 1.72", "Se 1.67 -0.96 1.72", "Se 0.00 1.94 1.72", "W 0.00 0.01 0.08"], "next_states_found": [{"higher_by_eV": {"HSE06": 0.07}, "net_spin_μB": 2, "structure": "One Ca lies 2.15 Å beyond the sheet's outer plane of atoms, in line with a site of W along the normal, with 3 Se at 2.87 and 2.94 (×2) Å and 1 W at 3.78 Å."}, {"higher_by_eV": {"HSE06": 0.18}, "net_spin_μB": 2, "structure": "One Ca lies 2.22 Å beyond the sheet's outer plane of atoms, in a hollow, with 3 Se at 2.91 (×2) and 3.03 Å."}]}, {"charge": -1, "method": "HSE06", "net_spin_μB": 1, "structure": "One Ca lies 2.13 Å beyond the sheet's outer plane of atoms, in line with a site of W along the normal, with 3 Se at 2.86 (×2) and 2.95 Å and 1 W at 3.76 Å. Of the host's atoms, these have drawn together: W–W from 3.29 to 2.83 Å.", "largest_moments_μB": ["Ca 0.77"], "Bader_charges_e": ["Ca +0.89"], "one_electron_levels_in_the_gap_eV": {"HSE06": ["0.16: up, filled, 67% on W, 32% on Se", "1.25: up, filled, 65% on Ca, 18% on Se, 17% on W", "1.43: up, filled, 50% on W, 38% on Se, 12% on Ca", "0.16: down, filled, 67% on W, 32% on Se", "1.41: down, filled, 58% on W, 39% on Se", "2.00: down, empty, 58% on W, 34% on Se, 8% on Ca"], "r²SCAN+rVV10 with spin–orbit coupling": ["0.87: filled", "1.26 (×2): filled"]}, "charge_correction_eV": 0.75, "nearest_atoms": ["Ca 0.00 0.00 3.81", "Se 1.70 -0.87 1.68", "Se -1.70 -0.87 1.68", "Se 0.00 2.05 1.69", "W 0.00 0.11 0.06"], "next_states_found": [{"higher_by_eV": {"HSE06": 0.02}, "net_spin_μB": 1, "structure": "One Ca lies 2.19 Å beyond the sheet's outer plane of atoms, in line with a site of W along the normal, with 3 Se at 2.91 and 2.96 (×2) Å and 1 W at 3.82 Å. Its moments are opposed (a broken-symmetry state), so this isn't a true gap between multiplets."}]}], "lowest_neutral_shapes_of_the_search": [{"method": "r²SCAN+rVV10, roughly, in the small cell", "above_the_lowest_eV": 0.0, "net_spin_μB": 2, "structure": "One Ca lies 2.12 Å beyond the sheet's outer plane of atoms, in line with a site of W along the normal, with 3 Se at 2.85 and 2.90 (×2) Å and 1 W at 3.75 Å."}, {"method": "r²SCAN+rVV10, roughly, in the small cell", "above_the_lowest_eV": 0.17, "net_spin_μB": 2, "structure": "One Ca lies 2.13 Å beyond the sheet's outer plane of atoms, in a hollow, with 3 Se at 2.85, 2.87 and 2.92 Å."}], "run_times": ["r²SCAN+rVV10 single point in our DFT code (48 atoms): 18 s on 4 vCPUs (AMD EPYC).", "r²SCAN+rVV10 rough relaxations of the search, up to eight in turn, in our DFT code, 17 runs (49 atoms): 115 to 2,475 s each on 4 vCPUs (AMD EPYC 9755).", "relaxations with a learned potential, and not DFT (49 atoms): 2 s on one shared H100.", "relaxations with the learned potential PET-MAD, and not DFT (49 atoms): 108 s on 16 vCPUs (AMD EPYC).", "r²SCAN+rVV10 single point in our DFT code, 6 runs (108 to 109 atoms): 36 to 328 s each on 16 vCPUs (AMD EPYC, AMD EPYC 9755, Intel Xeon 6975P-C).", "r²SCAN+rVV10 relaxation in our DFT code, 16 runs (109 atoms): 102 to 457 s each on 16 vCPUs (AMD EPYC 9755, Intel Xeon 6975P-C, Intel Xeon Platinum 8488C).", "HSE06 single point in our DFT code (108 atoms): 14 s on one H200.", "HSE06 relaxation in our DFT code, 22 runs (109 atoms): 12 to 55 s each on one H100.", "HSE06 search for a lower electronic state in our DFT code, 6 runs (109 atoms): 37 to 136 s each on one H100.", "r²SCAN+rVV10 search for a lower electronic state in our DFT code, 6 runs (109 atoms): 303 to 1,253 s each on 16 vCPUs (AMD EPYC 9755, Intel Xeon 6975P-C).", "screened hybrid single point in our DFT code (108 atoms): 24 s on one H100.", "screened hybrid single point with a search for a lower electronic state in our DFT code, 5 runs (109 atoms): 41 to 133 s each on one H100.", "rev-vdW-DF2 single point in our DFT code (108 atoms): 27 s on 16 vCPUs (AMD EPYC).", "rev-vdW-DF2 relaxation with a search for a lower electronic state in our DFT code, 5 runs (109 atoms): 103 to 460 s each on 16 vCPUs (AMD EPYC 9755, Intel Xeon 6975P-C).", "r²SCAN+rVV10 spin–orbit single point in our DFT code (108 atoms): 14 s on one H100.", "r²SCAN+rVV10 spin–orbit single point with a search for a lower electronic state in our DFT code, 4 runs (109 atoms): 25 to 86 s each on one H100."]}